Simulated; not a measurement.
{"formula": "CaGe2O5", "space_group": "Pbam", "property": "lattice thermal conductivity", "of": {"temperature_K": 600}, "method": {"name": "the phonons' Boltzmann equation with three-phonon, four-phonon and isotope scattering, and wave-like tunnelling between branches, on forces from r²SCAN", "program": "The DFT code, phono3py 4.13 and FourPhonon 1.3, with our own scripts for the force constants", "known_error": "In our test of r²SCAN near 300 K on 44 crystals that are bonded in three dimensions, it lay typically 13% above single crystals' measured values and 50% above polycrystals', and one in ten was off by a factor of 2."}, "notes": ["The conductivity is a mean over directions, for the perfect lattice as it is at 0 K, whether or not that survives to this temperature.", "The force constants were fitted to the forces in 46 randomly displaced supercells, with Born charges found by perturbation theory with r²SCAN.", "The strongest bonds set the cubic forces' share, which says little of a loosely held atom.", "The carriers' medians are weighted by the heat that each mode carries, and that of the free path needn't be the product of the other two. These medians follow whichever modes still carry the heat, so more scattering can raise them.", "Branches are counted from the lowest at each wavevector.", "The phonons' mesh has 175 wavevectors, and a listed mode's share of the heat is that of all its equivalent wavevectors together. The modes nearest Γ also stand for the longer waves that the mesh misses, so their shares, and those of the lowest frequencies, depend on the mesh.", "Tunnelling between branches is in the conductivity, and is left out of the shares of the heat and of the medians.", "The grains' walls are taken to scatter every phonon. The values by axis within one grain have the bulk crystal's tunnelling.", "An element's sites are numbered in the order in which the structure lists them.", "Wavevectors q are in the reciprocal axes of the conventional cell.", "The remaining notes are on the crystal's structure and ground state.", "The measured crystal that matches it was made under high pressure, and may be only metastable at normal pressure.", "The gap in r²SCAN is typically 20 to 30% too narrow, by our tests."], "structure": {"cell": {"a": 7.314, "b": 8.294, "c": 5.722}, "sites": [["Ca", "4g", 0.1352, 0.3337, 0], ["Ge", "4e", 0, 0, 0.2466], ["Ge", "4h", 0.1086, 0.6458, 0.5], ["O", "4f", 0, 0.5, 0.2918], ["O", "4g", 0.1573, 0.0552, 0], ["O", "4h", 0.1567, 0.0719, 0.5], ["O", "8i", 0.1057, 0.7926, 0.2602]], "relaxed_in": "r²SCAN", "starting_structure": "a measured one from the Crystallography Open Database"}, "values": {"conductivity_W_per_m_K": 5.2, "conductivity_by_axis_W_per_m_K": {"a": 3.8, "b": 5.9, "c": 5.9}, "isotopically_pure_conductivity_W_per_m_K": 5.2, "conductivity_in_100_nm_grains_W_per_m_K": 4.0, "conductivity_by_axis_within_one_100_nm_grain_W_per_m_K": {"a": 2.8, "b": 4.6, "c": 4.6}, "frequency_below_which_heat_is_carried_in_100_nm_grains_cm-1": {"50%": 90, "90%": 317}, "percent_of_heat_by_the_lowest_three_branches_in_100_nm_grains": 63, "lattice_thermal_diffusivity_mm2_per_s": 1.5, "isochoric_heat_capacity_MJ_per_m3_K": 3.48, "heat_carriers": {"median_free_path_nm": 25, "median_speed_km_per_s": 3.9, "median_lifetime_ps": 5.7, "percent_of_heat_capacity_that_carries_half_the_heat": 0.47}, "frequency_below_which_heat_is_carried_cm-1": {"50%": 81, "90%": 237}, "percent_of_heat_by_frequency_cm-1": {"0 to 50": 17, "50 to 100": 49, "100 to 150": 17, "150 to 200": 5, "200 to 250": 3, "250 to 300": 2, "300 to 350": 1, "350 to 400": 2, "over 400": 5}, "percent_of_heat_by_branch": {"1": 23, "2": 23, "3": 26, "4": 4, "5": 3, "6": 2, "7 to 96": 18}, "modes_that_carry_the_most_heat": [{"branch": 3, "at": "q = (0, 0, 1/7)", "equivalent_wavevectors": 2, "frequency_cm-1": 68, "speed_km_per_s": 7.9, "lifetime_ps": 13, "percent_of_heat": 4.6}, {"branch": 3, "at": "q = (0, 1/5, 0)", "equivalent_wavevectors": 2, "frequency_cm-1": 66, "speed_km_per_s": 8.0, "lifetime_ps": 12, "percent_of_heat": 3.9}, {"branch": 3, "at": "q = (1/5, 1/5, 0)", "equivalent_wavevectors": 4, "frequency_cm-1": 89, "speed_km_per_s": 6.8, "lifetime_ps": 7.9, "percent_of_heat": 3.7}, {"branch": 3, "at": "q = (1/5, 0, 0)", "equivalent_wavevectors": 2, "frequency_cm-1": 59, "speed_km_per_s": 6.2, "lifetime_ps": 14, "percent_of_heat": 3.4}, {"branch": 3, "at": "q = (0, 1/5, 1/7)", "equivalent_wavevectors": 4, "frequency_cm-1": 90, "speed_km_per_s": 7.4, "lifetime_ps": 6.4, "percent_of_heat": 3.3}, {"branch": 1, "at": "q = (1/5, 0, 1/7)", "equivalent_wavevectors": 4, "frequency_cm-1": 51, "speed_km_per_s": 3.8, "lifetime_ps": 22, "percent_of_heat": 3.3}, {"branch": 2, "at": "q = (0, 1/5, 0)", "equivalent_wavevectors": 2, "frequency_cm-1": 34, "speed_km_per_s": 4.2, "lifetime_ps": 30, "percent_of_heat": 2.8}, {"branch": 2, "at": "q = (1/5, 0, 0)", "equivalent_wavevectors": 2, "frequency_cm-1": 38, "speed_km_per_s": 4.1, "lifetime_ps": 25, "percent_of_heat": 2.7}], "heat_capacity_weighted_anharmonic_linewidth_percent_of_frequency": 2.9, "cubic_forces_at_classical_thermal_displacements_percent_of_harmonic": 18, "four_phonon_percent_of_heat_carrying_phonons_scattering": 6, "tunnelling_percent_of_conductivity": 17}, "ground_state": {"method": "r²SCAN", "program": "dft", "energy_above_hull_meV_per_atom": 0, "magnetic_order": "none"}, "notes_on_the_results": {"notes": ["The conductivity would be 6% higher without four-phonon scattering, and unchanged in the relaxation-time approximation.", "Our own correction for the longest sound waves, which phono3py's mesh samples poorly, gives 16% of the conductivity.", "Tunnelling isn't calculated again for the mean values without four-phonon scattering, with one isotope of each element and in grains, but is held at 0.89 W/(m K).", "By the fitted force constants, the lowest optical mode at Γ is 121 cm⁻¹, moving the atoms mostly along a, with 51% of its kinetic energy on Ge (39% on Ge1 and 12% on Ge2), 33% on O (11% on O1) and 15% on Ca; and the lowest mode of the waves that double the cell, at q = (0, 1/2, 0), is 79 cm⁻¹, moving the atoms mostly along a, with 54% of its kinetic energy on Ge (31% on Ge1 and 23% on Ge2), 29% on O and 16% on Ca.", "A separate calculation of its harmonic spectrum, by frozen waves, found no imaginary mode at its own wavevectors."]}, "run_times": {"this_property": ["Drawing of randomly displaced supercells: 2 s on 4 vCPUs (AMD EPYC).", "r²SCAN single point, 50 runs: from 12 s (96 atoms, 4 k-points) to 52 s (160 atoms, 2×2×2 k-mesh) on 16 vCPUs, summing to 21 min.", "r²SCAN DFPT permittivity and Born charges with their ground state (32 atoms, 24 k-points, further k-points of its own for the field's response): 35 s on 16 vCPUs (AMD EPYC).", "phono3py and FourPhonon, phonon Boltzmann transport with three-phonon scattering and randomly sampled four-phonon processes, after a fit of force constants to given forces (32 atoms, 175 three-phonon q-points): 7.6 min on 16 vCPUs (AMD EPYC).", "Together these used 7.7 vCPU-hours."]}}